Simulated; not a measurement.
{"formula": "BaSi2O5", "space_group": "Pnma", "property": "dielectric response", "method": {"name": "r²SCAN perturbation theory, at 0 K", "program": "dft", "known_error": "In our tests against measurements, in r²SCAN, electronic permittivities of main-group and closed-shell compounds were typically 4% too high (65 crystals), and static ones under 20 were 4% off (85, mostly measured at room temperature)."}, "notes": ["The indices and the reflectance, at normal incidence, hold well below the gap and above the vibrations, and the polarisability is by Clausius and Mossotti's relation. A single permittivity is a mean over directions, and the single index and the reflectance follow from the mean electronic permittivity. The principal indices are listed lowest first, and the birefringence is their spread.", "Tensors have x along a and y in the plane of a and b, and a Born tensor is that of the atom at its site's listed position, with a row for each direction of the field. An element's sites are numbered in the structure's order.", "The listed frequencies are harmonic, at Γ and transverse, with each degenerate set given once. Stability away from Γ wasn't calculated.", "The remaining notes are on the crystal's structure and ground state.", "A crystal with this formula and space group has been made, but this one began from another, predicted structure, and needn't have the same arrangement of atoms.", "The gap in r²SCAN is typically 20 to 30% too narrow, by our tests."], "caution": "The crystal's structure or ground state is in some doubt; see the notes after the results.", "structure": {"cell": {"a": 5.115, "b": 7.469, "c": 13.249}, "sites": [["Ba", "4c", 0.1933, 0.25, 0.038], ["Si", "8d", 0.1892, 0.0391, 0.3019], ["O", "4c", 0.1532, 0.25, 0.2696], ["O", "8d", 0.1041, 0.0425, 0.7187], ["O", "8d", 0.2186, 0.5205, 0.9154]], "relaxed_in": "r²SCAN", "starting_structure": "a calculated one from the Alexandria database"}, "values": {"static_permittivity": 7.52, "electronic_permittivity": 2.56, "ionic_permittivity": 4.96, "refractive_index": 1.6, "principal_refractive_indices": [1.586, 1.601, 1.615], "birefringence": 0.028, "reflectance_below_the_gap": 0.053, "electronic_polarisability_Å3_per_formula_unit": 10.3, "static_permittivity_tensor": [[9.6, 0, 0], [0, 6.58, 0], [0, 0, 6.38]], "electronic_permittivity_tensor": [[2.56, 0, 0], [0, 2.52, 0], [0, 0, 2.61]], "born_charges_e": [{"site": "Ba", "mean": 2.59, "tensor": [[2.29, 0, -0.07], [0, 2.79, 0], [-0.2, 0, 2.68]]}, {"site": "Si", "mean": 3.02, "tensor": [[3.33, -0.08, -0.06], [-0.12, 2.67, -0.35], [0.22, 0.04, 3.05]]}, {"site": "O1", "mean": -1.77, "tensor": [[-1.37, 0, -0.06], [0, -2.49, 0], [-0.08, 0, -1.44]]}, {"site": "O2", "mean": -1.66, "tensor": [[-2.29, -0.02, -0.64], [-0.01, -1.16, 0.05], [-0.56, 0.04, -1.53]]}, {"site": "O3", "mean": -1.77, "tensor": [[-1.5, 0.06, 0.21], [0.06, -1.66, 0.54], [0.34, 0.41, -2.14]]}], "infrared_active_frequencies_cm-1": [55, 72, 95, 115, 119, 129, 148, 162, 170, 214, 251, 287, 313, 316, 337, 410, 416, 421, 431, 459, 517, 554, 563, 643, 661, 822, 822, 938, 941, 976, 1025, 1035, 1075, 1085], "permittivity_that_each_adds": [0.02, 1.25, 0.52, 0.43, 0.26, 0.71, 0.11, 0.03, 0.25, 0.01, 0.01, 0.03, 0.04, 0.29, 0.0, 0.04, 0.24, 0.0, 0.0, 0.08, 0.02, 0.0, 0.01, 0.01, 0.14, 0.0, 0.02, 0.0, 0.18, 0.01, 0.02, 0.16, 0.06, 0.01], "other_optical_frequencies_cm-1": [33, 48, 61, 64, 67, 70, 80, 85, 86, 111, 117, 132, 144, 153, 158, 160, 166, 226, 236, 245, 257, 265, 284, 302, 320, 329, 379, 380, 395, 399, 408, 410, 425, 427, 458, 504, 506, 514, 552, 563, 646, 663, 802, 802, 819, 828, 935, 936, 938, 941, 978, 983, 988, 1034, 1061, 1071, 1076, 1077, 1130], "highest_polar_longitudinal_frequency_cm-1": 1137}, "measured": ["Measured: refractive index 1.617 (sanbornite (β, orthorhombic), at 589 nm, single value for biaxial crystal).", "Measured: static permittivity 6.7 (polycrystal, 92% dense, Hakki-Coleman resonator)."], "ground_state": {"method": "r²SCAN", "program": "dft", "energy_above_hull_meV_per_atom": 94, "magnetic_order": "none"}, "notes_on_the_results": {"notes": ["Of the 4.96 that the ions add to the mean permittivity, 1.25 comes from the vibration at 72 cm⁻¹ (kinetic energy 57% Ba, 28% O and 16% Si), 0.71 from that at 129 cm⁻¹ (45% O, 42% Ba and 13% Si) and 0.52 from that at 95 cm⁻¹ (44% O, 32% Ba and 24% Si). The polar vibrations' mean frequency, weighted by what each adds and taken over inverse squares, is 110 cm⁻¹.", "The lowest optical vibration's kinetic energy is 49% O, 34% Ba and 17% Si, and the highest one's 55% O and 45% Si.", "The structure's symmetry forbids piezoelectricity.", "The remaining notes are on the crystal's structure and ground state.", "The crystal lies 94 meV per atom above another structure of this formula, a measured one (COD 9000082) in space group Pnma too but with its atoms arranged differently."]}, "run_times": {"this_property": ["r²SCAN DFPT Γ-point phonons, permittivity and Born charges with their ground state (32 atoms, 24 k-points, further k-points of its own for the field's response): 68 s on 16 vCPUs (AMD EPYC)."]}}